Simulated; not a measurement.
{"formula": "K4Sc3US8", "space_group": "R-3m", "property": "plasma frequency and Fermi velocity", "method": {"name": "r²SCAN", "program": "The DFT code and BoltzTraP2 26.3.1", "known_error": "In our tests on 28 metals, its plasma frequencies missed the measured ones by 13% in the median and were mostly too high, most of all in the magnets Fe and FeSn, at 1.7 and 2.6 times the measured."}, "notes": ["BoltzTraP2 interpolated the bands from 489 irreducible k-points. The sums over the Fermi surface are at 300 K, without spin–orbit coupling. The plasma frequency is Drude's, unscreened. All electrons are taken to have one mean free path λ, which isn't calculated. Correlations that make electrons heavier are left out.", "In reality an actinide's 5f bands are much changed by spin–orbit coupling and by correlation, which are left out, so these figures are only a rough guide wherever those bands reach the Fermi level.", "These are the figures of the magnetic order that is given, and can change much with that order.", "The remaining notes are on the crystal's structure and ground state.", "A partly filled 5f shell has several states in r²SCAN, and a calculation can end in one that is up to 0.1 eV per atom above the lowest, with another gap and another ranking of the magnetic orders.", "The ground state's moments on uranium are the spins alone, without the orbital moments that spin–orbit coupling brings. The real moments on uranium, and their order, may be quite different, or they may vanish.", "r²SCAN puts the filled 5f levels of uranium too high and the empty ones too low, which can close a gap, and then makes its magnetic order unreliable.", "r²SCAN can give a metal moments that are too large, or that the real one lacks, and can choose the wrong order."], "caution": "Some of these results are doubtful; see the notes after them.", "structure": {"cell": {"a": 7.814, "c": 21.868}, "sites": [["K", "3a", 0, 0, 0], ["K", "9e", 0.5, 0, 0], ["Sc", "9d", 0.5, 0, 0.5], ["U", "3b", 0, 0, 0.5], ["S", "6c", 0, 0, 0.2307], ["S", "18h", 0.1595, 0.8405, 0.1007]], "relaxed_in": "r²SCAN", "starting_structure": "a calculated one from the Alexandria database"}, "values": {"plasma_frequency_eV": 0.44, "rms_fermi_velocity_1e5_m_per_s": 1.59, "resistivity_times_mean_free_path_1e-16_ohm_m2": 427, "lowest_plasma_frequency_eV": 0.27, "highest_plasma_frequency_eV": 0.5, "resistivity_times_mean_free_path_along_best_axis_1e-16_ohm_m2": 328, "resistivity_times_mean_free_path_along_worst_axis_1e-16_ohm_m2": null, "spin_polarisation_of_current_percent": 98}, "ground_state": {"method": "r²SCAN", "program": "dft", "energy_above_hull_meV_per_atom": 18, "magnetic_order": "ferromagnetic", "kind_of_order_is_decided_in_this_method": false}, "notes_on_the_results": {"notes": ["The plasma frequency is 0.50 eV in the ab plane and 0.27 along c, with a root mean square of 0.44.", "The resistivity times λ is 328 × 10⁻¹⁶ Ω m² in the ab plane and 1100 along c, with a harmonic mean of 427. A product of over 999 isn't given as a value, since it is only rough, and the k-mesh's noise can make it far too low.", "The mean plasma frequency is 0.44 eV for the majority spin and 0.04 eV for the minority spin, which add in squares. In these sums the two spins have 0.07 and 0.00 states per eV and atom. With one relaxation time, the current's spin polarisation is 98%, in favour of the majority spin.", "In this method it has few carriers, whose number rests on a slight overlap of the bands, so these figures are only rough.", "The remaining notes are on the crystal's structure and ground state.", "The magnetic order is undecided, since the lowest states are too close to rank with confidence.", "The ground state's bands, in r²SCAN, touch or overlap only slightly, and that functional can close a real gap.", "Spin–orbit coupling takes the ground state's density of states at the Fermi level from 0.08 to 0.10 per eV per atom."]}, "run_times": {"this_property": ["r²SCAN single point with band energies, 7 runs (16 atoms, 784 k-points, spin-polarised): from 47 s (bands at 72 k-points) to 1.8 min (bands at 489 k-points) on 16 vCPUs (Intel Xeon), summing to 9.8 min.", "BoltzTraP2, band interpolation and Boltzmann transport, 4 runs (16 atoms, 8 bands): from 4 s (32 irreducible k-points) to 5 s (489 irreducible k-points) on 4 vCPUs (AMD EPYC), summing to 19 s.", "Together these used 2.6 vCPU-hours."]}}